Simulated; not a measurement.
{"formula": "Y5Ru4Rh", "space_group": "P4/mmm", "property": "optical response and colour of a metal", "method": {"name": "r²SCAN", "program": "dft", "known_error": "In our tests on 21 metals, its reflectance near 633 nm missed the measured one by 4 percentage points in the median, but by 19 to 28 in copper, TiN and AuAl₂, and in an earlier test by 38 in VN."}, "notes": ["The spectrum is that of independent particles, without local fields or spin–orbit coupling. The free electrons' damping isn't calculated, but taken as 0.1 eV. The transitions between bands are smeared by 0.1 eV, and their lifetimes, which would smooth peaks and dips, are left out.", "A reflectance is a flat surface's at normal incidence, and the colour is that of its mirror reflection in daylight. They and ε are means over polarisations. The film is free-standing and has that mean ε, and the sunlight is AM1.5G. The sphere is far smaller than the wavelength, and a value for a range is a mean over photon energy. The dip is the lowest clear local minimum from 390 to 750 nm, and its place is only rough.", "The lowest plasmon is taken as the first energy at which ε₁ rises through zero with an ε₂ under 2, or under 5 if that zero is sharp. The strongest peak of energy loss can lie far higher. Over 8 eV ε₁ often grazes zero, so the plasmon can be many eV wide, and another zero could have counted. Its energy hasn't been tested against measurement."], "values": {"unscreened_plasma_energy_of_free_electrons_eV": 5.94, "least_unscreened_plasma_energy_over_polarisations_eV": 5.3, "polarisation_of_plasmon_and_onset": "across c", "lowest_plasmon_eV": 11.56, "interband_onset_eV": null, "reflectance_percent": {"450 nm": 36, "550 nm": 43, "633 nm": 49, "650 nm": 50}, "permittivity_at_633_nm": {"ε1": -2.0, "ε2": 12}, "dip_in_reflectance": {"wavelength_nm": 440, "reflectance_percent": 35}, "interband_ε2": {"0.5 eV": 50, "0.75 eV": 16, "1 eV": 8.0, "1.25 eV": 8.8, "1.5 eV": 11, "2 eV": 11, "3 eV": 9.8, "5 eV": 9.8}, "plasmonic_quality_−ε1/ε2_at_633_nm": 0.17, "colour_CIELAB": {"L*": 72, "a*": 3, "b*": 9, "C*": 10}, "sunlight_absorbed_by_an_opaque_piece_percent": 40, "daylight_through_a_10_nm_film_percent": 40, "width_of_hyperbolic_range_eV": 0.0, "absorption_of_a_small_sphere_in_water_um2_per_um3": {"400 to 700 nm": 20, "700 to 1350 nm": 8.2}, "mean_interband_ε2_from_800_to_2500_nm": 15}, "structure": {"cell": {"a": 3.398, "c": 16.959}, "sites": [["Y", "1a", 0, 0, 0], ["Y", "2g", 0, 0, 0.1993], ["Y", "2g", 0, 0, 0.398], ["Ru", "2h", 0.5, 0.5, 0.0998], ["Ru", "2h", 0.5, 0.5, 0.3008], ["Rh", "1d", 0.5, 0.5, 0.5]], "relaxed_in": "r²SCAN", "starting_structure": "a calculated one from the Alexandria database"}, "ground_state": {"method": "r²SCAN", "program": "dft", "energy_above_hull_meV_per_atom": 22, "magnetic_order": "none"}, "notes_on_the_results": {"notes": ["The free electrons' plasma energy is 5.94 eV (6.2 across c and 5.3 along c). The plasmon is given for light polarised across c, where the crystal conducts best. That polarisation's ε₁ first rises through zero at 2.31 eV, but with an ε₂ of 11 that is too damped to count as a plasmon. The lowest zero that is sharp, or has little loss, is the plasmon at 11.56 eV.", "Up to 8 eV, the mean ε₂ of the transitions between bands has local peaks of 12 at 1.8 eV and 17 at 4.4 eV. For light polarised across c, the ε₂ of the transitions between bands is already over 1 at 0.3 eV, the lowest energy that is looked at, so no onset is given. A clear window, in which it stays under 1 just above the plasmon, is looked for only where the plasmon lies under 5 eV.", "At 633 nm, depending on the polarisation, it reflects 47% across c and 53% along c, a contrast of 6 points.", "Between 0.5 and 5 eV, a small sphere of it in water absorbs with its most prominent peak at 2.40 eV, where its cross-section for each volume is 23 μm² per μm³ and ε is 1.1 + 7.8i for the polarisation that absorbs most. By 5 eV that cross-section has risen further, to 54. The sphere's plasmon needs ε₁ near −3.5 and a small ε₂."]}, "run_times": {"this_property": ["r²SCAN single point with independent-particle optics (10 atoms, 324 k-points, 162-point k-mesh for the optics, 177 bands, k·p interpolation between the k-points): 2.0 min on 4 vCPUs (AMD EPYC)."]}}